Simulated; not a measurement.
{"formula": "TlIn4I5", "space_group": "R-3m", "property": "effective masses", "method": {"name": "r²SCAN+rVV10 without spin–orbit coupling or phonons, as the bare bands' conductivity masses, averaged over each edge's carriers at 300 K", "program": "The DFT code and BoltzTraP2 26.3.1", "known_error": "In our tests against HSE06 with spin–orbit coupling, r²SCAN's mean masses were 8% off for the electrons of 12 semiconductors and 13% off for the holes of nine, which were mostly too light."}, "notes": ["A carrier's mass is the harmonic mean over directions.", "The distance to the next band is the least at one k-point, among the states within 0.1 eV of the edge.", "Spin–orbit coupling on its heavy atoms can change the masses markedly.", "Coordinates of k are in the reciprocal axes of the conventional cell.", "The remaining notes are on the crystal's structure and ground state.", "Without spin–orbit coupling, the gap in r²SCAN+rVV10 of a halide of Tl or Pb is typically about 10% too narrow."], "structure": {"cell": {"a": 4.877, "c": 59.663}, "sites": [["Tl", "3a", 0, 0, 0], ["In", "6c", 0, 0, 0.1998], ["In", "6c", 0, 0, 0.4006], ["I", "3b", 0, 0, 0.5], ["I", "6c", 0, 0, 0.1004], ["I", "6c", 0, 0, 0.2993]], "relaxed_in": "r²SCAN+rVV10", "starting_structure": "a calculated one from the Alexandria database"}, "values": {"electron_mass_mₑ": 0.29, "electron_masses_by_direction_mₑ": {"in the ab plane": 0.29, "along c": 0.3}, "electron_density_of_states_mass_mₑ": 0.61, "effective_density_of_conduction_states_at_300_K_per_cm3": 1.2e+19, "conduction_bottom_at": "zone-boundary point k = (0, 0, 1.5)", "distance_to_the_next_conduction_band_eV": 0.53, "hole_mass_mₑ": 0.29, "hole_masses_by_direction_mₑ": {"in the ab plane": 0.29, "along c": 0.31}, "hole_density_of_states_mass_mₑ": 0.69, "effective_density_of_valence_states_at_300_K_per_cm3": 1.4e+19, "valence_top_at": "zone-boundary point k = (0.5, 0, 0.5)", "distance_to_the_next_valence_band_eV": 0.33}, "ground_state": {"method": "r²SCAN+rVV10", "program": "dft", "energy_above_hull_meV_per_atom": 54, "magnetic_order": "none"}, "notes_on_the_results": {"notes": ["The valence band comes within 0.02 eV of its top at the zone-boundary point k = (0, 0, 1.5) too."]}, "run_times": {"this_property": ["r²SCAN+rVV10 single point with band energies (10 atoms, 25 k-points, bands at 21 k-points): 17 s on 4 vCPUs (Intel Xeon).", "r²SCAN+rVV10 single point with band energies, 5 runs (10 atoms, 25 k-points): from 13 s (bands at 95 k-points) to 45 s (bands at 320 k-points) on 16 vCPUs (Intel Xeon), summing to 2.2 min.", "BoltzTraP2, band interpolation and Boltzmann transport (10 atoms, 4 bands, 441 irreducible k-points): 12 s on 4 vCPUs (AMD EPYC).", "Together these used 37 vCPU-minutes."]}}